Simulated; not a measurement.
{"formula": "In6Se7", "space_group": "P2_1/m", "property": "point defect", "of": {"defect": "Se vacancy", "site": ["Se", "2e", 0.1637, 0.25, 0.4938]}, "method": {"name": "r²SCAN+rVV10 supercell at one k-point, searched from several starting structures in PBEsol, corrected for its size, and set against HSE06's band edges", "program": "VASP 6.6.1, with our DFT code for the band edges and the permittivity, and pydefect 0.10.1 for the correction", "known_error": "Seven anion vacancies' levels were 0.6 eV from measured ones on average; formation energies were 0.5 eV off for Schottky and Frenkel pairs, nearly all in halides, and a like calculation of neutral oxygen vacancies was 0.8 eV off; those tests had no host whose gap r²SCAN closes."}, "caution": "Some of these results are doubtful; see the notes after them.", "structure": {"cell": {"a": 9.465, "b": 4.065, "c": 17.705, "beta": 100.79}, "sites": [["In", "2e", 0.0172, 0.25, 0.1048], ["In", "2e", 0.0679, 0.25, 0.6253], ["In", "2e", 0.328, 0.25, 0.967], ["In", "2e", 0.4709, 0.25, 0.7725], ["In", "2e", 0.6471, 0.25, 0.4529], ["In", "2e", 0.8187, 0.25, 0.6873], ["Se", "2e", 0.1218, 0.25, 0.8412], ["Se", "2e", 0.1637, 0.25, 0.4938], ["Se", "2e", 0.2429, 0.25, 0.2262], ["Se", "2e", 0.5307, 0.25, 0.0933], ["Se", "2e", 0.5559, 0.25, 0.5926], ["Se", "2e", 0.7539, 0.25, 0.3192], ["Se", "2e", 0.8303, 0.25, 0.9674]], "relaxed_in": "r²SCAN+rVV10", "starting_structure": "a calculated one from the Materials Project"}, "values": {"host_band_gap_eV": 0.31, "stable_charges": [2, 0], "further_charges_may_be_stable": true, "transition_levels": [{"charges": "+2/0", "above_valence_band_eV": 0.26, "below_conduction_band_eV": 0.05}], "formation_energy_with_fermi_level_at_valence_band_top_eV": {"+2": 0.89, "0": 1.4}, "formation_energy_with_fermi_level_in_mid_gap_eV": 1.19, "growth_for_these_energies": {"favours_the_defect": "most", "chemical_potentials_from_elements_at_0_K_eV": {"Se": -0.75}, "in_equilibrium_with": ["the phases into which the crystal would decompose, in its place", "solid InSe from the Materials Project"]}}, "ground_state": {"method": "r²SCAN+rVV10", "program": "our DFT code", "energy_above_hull_meV_per_atom": 16, "magnetic_order": "none"}, "notes_on_the_results": {"notes": ["Charges from +2 to −2 were calculated, in a supercell of 78 atoms whose images lie 9.5 Å apart. There, at one mean-value k-point, away from Γ, VASP relaxed 16 defect structures with PBEsol, and then, with r²SCAN+rVV10, the best at each charge that the defect held. A relaxation stops, often at its first step in the second functional, once it is predicted to gain under 4 meV more in the first or 8 meV in the second, and that gain is counted. One that runs out of steps may have up to 50 meV left. The size correction (after Kumagai and Oba) uses a static permittivity of 24 to 55 by axis, from our DFT code's perturbation theory with r²SCAN. That functional gives this crystal a direct gap of only 0.06 eV, so the permittivity is a rough one, from a coarse k-mesh that avoids the points of high symmetry. Of three sites it is on the one that is lowest at a charge of 0, by 0.19 and 0.34 eV in PBEsol. Its other charges were started only there, and on another site its levels may differ. Of the seven sites that Se has, only three were calculated.", "Aligned by the mean electrostatic potential, HSE06's valence-band top lies 0.14 eV below r²SCAN+rVV10's, and its conduction-band bottom 0.14 eV above r²SCAN+rVV10's, whose gap is 0.03 eV with the supercell's settings. Since its bands meet or nearly do, r²SCAN+rVV10's edges needn't be the same states as HSE06's, so whatever rests on them is rough. Unless it is said below, a deep level stays put while those edges move, so its depth changes by that edge's shift.", "The level (+2/0) takes more than one electron at once, but there the charge +1 lies 0.04 eV higher by a hydrogen-like estimate, so near that a negative U isn't shown.", "At a charge of 0, its 3 nearest In (at first 2.65 to 2.76 Å away) move by up to 0.3 Å outwards and 0.9 Å inwards. At a charge of +2, its 3 nearest In (at first 2.65 to 2.76 Å away) move by 0.1 to 0.3 Å outwards.", "These energies put the crystal 16 meV per atom above its competing phases of other formulas, which is within the functional's error, so it is taken as level with them, which narrows the chemical potentials' range or fixes them.", "That near the valence-band top, and at so high a charge, (+2/0) may not lie in the gap at all, given the error of the correction for the cell's size.", "The remaining notes are on the crystal's structure and ground state.", "The ground state's bands, in r²SCAN+rVV10, touch or overlap only slightly, and that functional can close a real gap."]}, "run_times": {"this_property": ["Our DFT code, r²SCAN single point (26 atoms, 16 k-points): 12 s on 4 vCPUs (AMD EPYC 9R05).", "Our DFT code, r²SCAN single point (26 atoms, 60 k-points): 17 s on 16 vCPUs (AMD EPYC).", "Our DFT code, r²SCAN single point with band energies, 4 runs (26 atoms): from 14 s (36 k-points, bands at 22 k-points) to 46 s (36 k-points, bands at 113 k-points) on 16 vCPUs (AMD EPYC), summing to 98 s.", "Our DFT code, HSE06 single point with band energies, 2 runs (26 atoms, 18 k-points): 5.1 min (bands at 5 k-points) and 6.7 min (bands at 2 k-points) on 32 vCPUs (AMD EPYC).", "Our DFT code, r²SCAN DFPT permittivity and Born charges with their ground state (26 atoms, 18 k-points): 13 min on 16 vCPUs (AMD EPYC).", "Our DFT code, r²SCAN DFPT Γ-point phonons with their ground state (26 atoms, 18 k-points): 97 min on 16 vCPUs (AMD EPYC).", "pydefect, finite-size charge corrections, 12 runs: 3 to 4 s each on 4 vCPUs, summing to 41 s.", "Its runs, timed or not, include those on the perfect crystal, and any on an element, but not those behind its hull of competing phases."]}}